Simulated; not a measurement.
{"formula": "Yb2Ti2O7", "space_group": "Fd-3m", "property": "relaxed structure and ground state", "method": {"name": "AM05", "program": "VASP 6.6.1", "in_general": "The crystal is relaxed with density functional theory in VASP, a plane-wave PAW code, using AM05, a GGA functional, with spin. DFT starts from a learned potential's guess (PET-MAD or PET-OMat) where that lies near the starting structure, and from the starting structure too where the guess goes far. A few collinear magnetic orders are tried wherever a moment survives, and the relaxation keeps the starting symmetry unless such an order lowers it. All this is at 0 K, for perfectly ordered crystals, without zero-point energy, spin–orbit coupling, a Hubbard U or long-range dispersion forces. VASP gives the energies, forces and stresses, and our own optimiser moves the atoms and the cell, with the stress corrected for the finite cutoff.", "caveats": ["The ground state's runs didn't search the filling of the open d or f shell, so a state of lower energy, perhaps with a gap, may have been missed."]}, "notes": ["Yb's 4f electrons are in the valence. Functionals often place such levels poorly, and we haven't tested AM05 on them."], "values": {"volume_Å3_per_atom": 11.4, "density_g_per_cm3": 7.33, "band_gap_eV": 0.0, "magnetic_order": "ferromagnetic", "net_spin_moment_μB_per_formula_unit": 2.0, "largest_atomic_spin_moment_μB": 0.76}, "structure": {"origin_choice": 2, "cell": {"a": 10.011}, "sites": [["Yb", "16c", 0, 0, 0], ["Ti", "16d", 0.5, 0.5, 0.5], ["O", "8a", 0.125, 0.125, 0.125], ["O", "48f", 0.4194, 0.125, 0.125]], "relaxed_in": "AM05", "starting_structure": "a measured one from the Crystallography Open Database", "before_relaxation": {"space_group": "Fd-3m", "origin_choice": 2, "cell": {"a": 10.034}, "sites": [["Yb", "16c", 0, 0, 0], ["Ti", "16d", 0.5, 0.5, 0.5], ["O", "8a", 0.125, 0.125, 0.125], ["O", "48f", 0.419, 0.125, 0.125]]}}, "measured": ["Measured at 293 K: a = 10.034 Å (Uno et al., Journal of the Ceramic Society of Japan 126, 341, 2018; COD 1549366). The relaxed volume is 0.7% smaller. In the measured cell, the relaxed fractional coordinates put every atom within 0.01 Å of its measured place."], "notes_on_the_results": {"notes": ["Relaxed Yb₂Ti₂O₇: space group Fd-3m, 22 atoms in the primitive cell, 11.40 Å³ per atom, 7.33 g/cm³", "Neighbours: Yb has 8 O (2 at 2.17 and 6 at 2.45 Å, the nearest two 180° apart). Ti has 6 O at 1.94 Å [TiO₆ octahedron, angles 83 to 97°]. O1 has 4 Yb at 2.17 Å. O2 has 2 Ti at 1.94 Å (131° apart) and 2 Yb at 2.45 Å. The shortest Yb–Yb distance is 3.54 Å, Yb–Ti 3.54 Å and Ti–Ti 3.54 Å.", "Elemental O couldn't be calculated in AM05, so there is no formation energy.", "Magnetism: ferromagnetic, with a net moment of 2.00 μB per formula unit (μ₀M = 0.186 T). The moments within atomic spheres, whose radii are about 0.4 of each atom's shortest bond and so grow with it, are Yb 0.76, O1 0.14, O2 0.06 μB.", "This is the lowest state found from 15 collinear starts. On the structure relaxed from parallel spins, rougher runs with fewer k-points give the states these energies in meV per Yb, by the share of Yb–Yb pairs that are opposed: parallel, 0; 1/4 at 3.54 Å and half at 6.13 Å, +11.8; 1/3 at 3.54 Å and 2/3 at 6.13 Å, +14.4; 2/3 at 3.54 Å and 2/3 at 6.13 Å, +29. With each relaxed and with the full k-points, the best other state lies 11.4 meV per Yb higher. The list leaves out further states, from +31 up.", "Band gap (AM05): none, so it is a metal. The density of states at the Fermi level, averaged over about 0.1 eV, is 0.98 per eV per atom. Its spin polarisation is 100%, in favour of the minority spin. It is a half-metal: the majority spin has a gap of 2.70 eV, with the Fermi level 0.22 eV above the gap's lower edge."]}, "run_times": {"this_calculation": ["VASP, AM05 single point, 19 runs: from 1.8 min (22 atoms, 16 k-points, spin-polarised, light settings) to 5.9 h (44 atoms, 108 k-points, spin-polarised) on 32 vCPUs, summing to 13 h.", "The learned potential PET-OMat, finite-difference Hessian to precondition DFT's relaxation, 2 runs: 8 s (22 atoms) and 18 s (44 atoms) on 4 vCPUs.", "VASP, AM05 relaxation, 2 runs (spin-polarised): 33 min (22 atoms, 5×5×5 k-mesh, 4 steps) and 4.9 h (44 atoms, 108 k-points, 3 steps) on 32 vCPUs (AMD EPYC).", "VASP, AM05 single point with band energies (22 atoms, 6×6×6 k-mesh, bands at 34 k-points, spin-polarised): 23 min on 32 vCPUs (AMD EPYC).", "Together these used 613 vCPU-hours."]}}